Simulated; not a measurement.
{"formula": "SrIn2S4", "space_group": "Fddd", "property": "dielectric response", "method": {"name": "r²SCAN perturbation theory for the field, and r²SCAN+rVV10 finite displacements for the vibrations, at 0 K", "program": "dft", "known_error": "In our tests against measurements, in r²SCAN, electronic permittivities of main-group and closed-shell compounds were typically 4% too high (65 crystals), and static ones under 20 were 4% off (85, mostly measured at room temperature)."}, "notes": ["The indices and the reflectance, at normal incidence, hold well below the gap and above the vibrations, and the polarisability is by Clausius and Mossotti's relation. A single permittivity is a mean over directions, and the single index and the reflectance follow from the mean electronic permittivity. The principal indices are listed lowest first, and the birefringence is their spread.", "Tensors have x along a and y in the plane of a and b, and a Born tensor is that of the atom at its site's listed position, with a row for each direction of the field. An element's sites are numbered in the structure's order.", "The listed frequencies are harmonic, at Γ and transverse, with each degenerate set given once. Stability away from Γ wasn't calculated.", "The remaining notes are on the crystal's structure and ground state.", "The gap in r²SCAN+rVV10 is typically 20 to 30% too narrow, by our tests."], "values": {"static_permittivity": 9.73, "electronic_permittivity": 5.16, "ionic_permittivity": 4.57, "refractive_index": 2.27, "principal_refractive_indices": [2.147, 2.245, 2.415], "birefringence": 0.268, "reflectance_below_the_gap": 0.151, "electronic_polarisability_Å3_per_formula_unit": 25.0, "static_permittivity_tensor": [[10.3, 0, 0], [0, 8.05, 0], [0, 0, 10.8]], "electronic_permittivity_tensor": [[5.83, 0, 0], [0, 4.61, 0], [0, 0, 5.04]], "born_charges_e": [{"site": "Sr1", "mean": 2.56, "tensor": [[2.41, 0, 0], [0, 2.8, 0], [0, 0, 2.47]]}, {"site": "Sr2", "mean": 2.57, "tensor": [[2.03, 0, 0], [0, 2.88, 0], [0, 0, 2.78]]}, {"site": "Sr3", "mean": 2.56, "tensor": [[2.22, 0, 0.08], [0, 2.84, 0], [-0.21, 0, 2.63]]}, {"site": "In1", "mean": 2.76, "tensor": [[3.28, -0.04, -0.44], [0.01, 2.0, 0.02], [0.22, 0.06, 2.99]]}, {"site": "In2", "mean": 2.86, "tensor": [[3.29, 0.03, -0.2], [-0.01, 2.4, 0.01], [0.31, 0.04, 2.88]]}, {"site": "S1", "mean": -1.98, "tensor": [[-1.8, 0.1, 0.22], [0.07, -2.0, 0], [0.13, -0.05, -2.13]]}, {"site": "S2", "mean": -2.09, "tensor": [[-2.07, 0, 0.13], [-0.01, -1.53, -0.02], [0.02, -0.03, -2.68]]}, {"site": "S3", "mean": -2.0, "tensor": [[-2.2, -0.09, -0.27], [-0.07, -2.08, -0.01], [-0.19, 0.05, -1.72]]}, {"site": "S4", "mean": -2.1, "tensor": [[-2.71, 0, -0.22], [0, -1.63, 0.01], [-0.24, 0.02, -1.96]]}], "infrared_active_frequencies_cm-1": [49, 51, 54, 57, 57, 60, 60, 60, 64, 69, 72, 77, 78, 78, 82, 86, 88, 92, 100, 101, 107, 108, 112, 113, 115, 136, 163, 164, 167, 170, 170, 171, 173, 174, 179, 180, 188, 190, 242, 243, 254, 259, 261, 270, 274, 278, 282, 290, 291, 292, 296, 297, 315, 315, 317, 324, 332, 332, 342, 342, 354, 357], "permittivity_that_each_adds": [0.0, 0.0, 0.0, 0.0, 0.0, 0.0, 0.0, 0.0, 0.01, 0.0, 0.0, 0.0, 0.0, 0.06, 0.03, 0.09, 0.01, 0.02, 0.04, 0.11, 0.08, 0.02, 0.1, 0.01, 0.0, 0.0, 0.19, 0.52, 0.17, 0.01, 0.0, 0.0, 0.0, 0.63, 0.02, 0.08, 0.21, 0.58, 0.05, 0.24, 0.0, 0.34, 0.0, 0.05, 0.07, 0.0, 0.0, 0.1, 0.09, 0.06, 0.0, 0.22, 0.0, 0.01, 0.0, 0.0, 0.21, 0.01, 0.01, 0.08, 0.0, 0.0], "other_optical_frequencies_cm-1": [50, 50, 54, 55, 59, 61, 62, 62, 64, 65, 65, 67, 67, 68, 68, 69, 69, 73, 77, 78, 81, 83, 84, 86, 86, 89, 91, 98, 106, 109, 116, 117, 117, 117, 132, 132, 132, 133, 135, 139, 141, 145, 147, 147, 148, 151, 151, 153, 153, 156, 166, 170, 171, 172, 177, 177, 184, 188, 188, 191, 192, 192, 195, 243, 243, 256, 258, 259, 265, 266, 267, 267, 268, 272, 274, 274, 276, 277, 277, 285, 291, 292, 296, 316, 320, 323, 324, 324, 325, 325, 327, 327, 329, 347, 353, 355, 355, 360, 360, 362, 366, 367, 368], "highest_polar_longitudinal_frequency_cm-1": 364}, "structure": {"origin_choice": 2, "cell": {"a": 13.066, "b": 20.901, "c": 21.098}, "sites": [["Sr", "8a", 0.125, 0.125, 0.125], ["Sr", "8b", 0.125, 0.125, 0.625], ["Sr", "16f", 0.125, 0.3717, 0.125], ["In", "32h", 0.0911, 0, 0.9464], ["In", "32h", 0.1242, 0.2507, 0.488], ["S", "32h", -0.0011, 0.0895, 0.9997], ["S", "32h", 0.006, 0.0016, 0.1565], ["S", "32h", 0.0014, 0.0888, 0.5], ["S", "32h", 0.0182, -0.0014, 0.6628]], "relaxed_in": "r²SCAN+rVV10", "starting_structure": "a measured one from the Crystallography Open Database"}, "ground_state": {"method": "r²SCAN+rVV10", "program": "dft", "energy_above_hull_meV_per_atom": 0, "magnetic_order": "none"}, "notes_on_the_results": {"notes": ["Of the 4.57 that the ions add to the mean permittivity, 0.63 comes from the vibration at 174 cm⁻¹ (kinetic energy 88% S), 0.58 from that at 190 cm⁻¹ (77% S and 20% Sr) and 0.52 from that at 164 cm⁻¹ (83% S and 12% In). The lowest vibration that adds 0.1 or more is at 101 cm⁻¹ (47% Sr, 39% In and 15% S), and adds 0.11. The polar vibrations' mean frequency, weighted by what each adds and taken over inverse squares, is 172 cm⁻¹. That leaves out those under 82 cm⁻¹, which together add only 0.09.", "The lowest optical vibration's kinetic energy is 73% In and 25% S, and the highest one's 83% S and 17% In.", "The structure's symmetry forbids piezoelectricity."]}, "run_times": {"this_property": ["r²SCAN+rVV10 finite-difference Γ-point phonons with their ground state (56 atoms, 16 k-points): 48 min on 16 vCPUs (Intel Xeon).", "r²SCAN DFPT permittivity and Born charges with their ground state (56 atoms, 16 k-points, further k-points of its own for the field's response): 1.8 min on 16 vCPUs (AMD EPYC).", "Together these used 13 vCPU-hours."]}}